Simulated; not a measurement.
{"formula": "KPaTe2", "space_group": "R-3m", "property": "electric field gradients and quadrupole couplings", "method": {"name": "r²SCAN+rVV10", "program": "dft", "known_error": "In our tests on 74 crystals, none a known magnet or with a U, 83 quadrupole couplings lay typically 10% from the measured ones, but small ones can be far off, and in four salts with nearly degenerate d orbitals Fe's Mössbauer splittings were mostly 1.6 to 3 times too large."}, "notes": ["The gradients are for atoms at rest. Vzz is the tensor's principal value of largest size. A coupling is the size of eQVzz/h, for the isotope's tabulated quadrupole moment Q (Stone, IAEA, INDC(NDS)-0833, 2021).", "Spin–orbit coupling is left out, which can move the gradients at and beside Pa and Te. In our tests it moved some heavy elements' by next to nothing, and Bi's in Bi₂Se₃ by over half.", "The gradients are those of the magnetic state, whose order, uneven filling of the orbitals or slight distortion can give a site a gradient or an asymmetry that the structure's symmetry forbids. Where it makes a site's atoms differ, the largest is given. An NQR line leaves out the hyperfine field of that order, which would split it.", "The remaining notes are on the crystal's structure and ground state.", "Few compounds of Pa have been made, so a missing competing phase is likelier than usual.", "A partly filled 5f shell has several states in r²SCAN, and a calculation can end in one that is up to 0.1 eV per atom above the lowest, with another gap and another ranking of the magnetic orders. In our tests, r²SCAN's volumes for metals with moments on uranium, plutonium or americium ran from 6% too small to 15% too large.", "The ground state's moments on protactinium are the spins alone, without the orbital moments that spin–orbit coupling brings. The real moments on protactinium, and their order, may be quite different, and in many such metals they vanish.", "DFT can miss strong correlation in the 5f bands of protactinium, so the real states at the Fermi level may be quite different.", "r²SCAN+rVV10 can give a metal moments that are too large, or that the real one lacks, and can choose the wrong order."], "caution": "Some of these results are doubtful; see the notes after them.", "values": {"sites": {"K": {"Vzz_1e21_V_per_m2": -0.94, "asymmetry": 0.1, "Vzz_axis": "along c", "isotope": "39K", "quadrupole_coupling_size_MHz": 1.38, "highest_NQR_line_MHz": 0.689}, "Pa": {"Vzz_1e21_V_per_m2": null}, "Te": {"Vzz_1e21_V_per_m2": -1.48, "asymmetry": 0.41}}}, "structure": {"cell": {"a": 4.411, "c": 25.078}, "sites": [["K", "3a", 0, 0, 0], ["Pa", "3b", 0, 0, 0.5], ["Te", "6c", 0, 0, 0.2402]], "relaxed_in": "r²SCAN+rVV10", "starting_structure": "a calculated one from the Open Quantum Materials Database"}, "ground_state": {"method": "r²SCAN+rVV10", "program": "dft", "energy_above_hull_meV_per_atom": 17, "magnetic_order": "antiferromagnetic", "kind_of_order_is_decided_in_this_method": false}, "notes_on_the_results": {"notes": ["In 10²¹ V/m², Vzz comes out as −14.4 (asymmetry 0.09) at Pa. That isn't given as a value, since the f shell may be partly filled, and this calculation can't be relied on for which of its orbitals are filled.", "At Te, a coarser mesh of k-points may change the gradient by up to a quarter, or by 0.04 × 10²¹ V/m² where it is small.", "The remaining notes are on the crystal's structure and ground state.", "The magnetic order is undecided, since the lowest states are too close to rank with confidence.", "A distortion to a lower symmetry strains the crystal by up to 2.2%, which is averaged out in the structure that is given.", "Spin–orbit coupling takes the ground state's density of states at the Fermi level from 0.39 to 0.49 per eV per atom."]}, "run_times": {"this_property": ["r²SCAN+rVV10 single point with electric field gradients, 2 runs (8 atoms, spin-polarised): 2.4 min (720 k-points) and 4.7 min (1,600 k-points) on 16 vCPUs (Intel Xeon)."]}}